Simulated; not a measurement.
{"formula": "Hf2Ta2C3", "space_group": "C2/m", "property": "surface energy and work function", "of": {"face": "(1 0 0)", "terminations": ["C, with HfTa at 1.34 Å beneath it as cut", "HfTa, with 2 C at 1.27 Å beneath it as cut"]}, "method": {"name": "r²SCAN on a slab", "program": "dft", "known_error": "In our r²SCAN tests, work functions were 0.2 eV too low on average and up to 0.7 (37 faces of 16 crystals), and five elements' mean surface energies within 21% of measurement; compounds' are untested."}, "notes": ["The surface stress is rough: in our test on one face of a metal, it went from 0.8 to 1.9 N/m with the mesh and the thickness.", "The slab's two sides differ, so its energy and stress are their means, and any pair of numbers is in the order of the terminations.", "The slab is bare and stoichiometric. A learned potential (PET-OMat) chose its cut and starting positions, from which r²SCAN relaxed it, with its middle held. A reconstruction may have been missed, and no other thickness was tried.", "The values leave out spin–orbit coupling."], "values": {"mean_surface_energy_J_per_m2": 3.24, "work_function_eV": [5.32, 4.78], "mean_tensile_surface_stress_averaged_over_directions_N_per_m": 0.8, "outer_atoms_move_out_from_slab_middle_A": [{"C": -0.24}, {"Hf": 0.01, "Ta": -0.11}]}, "structure": {"cell": {"a": 10.53, "b": 3.179, "c": 5.574, "beta": 98.57}, "sites": [["Hf", "4i", 0.1294, 0, 0.3758], ["Ta", "4i", 0.3728, 0, 0.1031], ["C", "2a", 0, 0, 0], ["C", "4i", 0.251, 0, 0.7554]], "relaxed_in": "r²SCAN", "starting_structure": "a calculated one from the Alexandria database", "slab": {"atoms": 21, "thickness_A": 15.6, "surface_cell": {"a": 3.18, "b": 5.57, "gamma": 90.0}}}, "ground_state": {"method": "r²SCAN", "program": "dft", "energy_above_hull_meV_per_atom": 63, "magnetic_order": "none"}, "notes_on_the_results": {"notes": ["The cut breaks 22.6 Hf–Ta (3.30 Å), 11.3 Ta–C (2.21 Å), 5.6 Hf–C (2.32 Å), 5.6 Hf–Hf (3.23 Å) and 5.6 Ta–Ta (3.07 Å) bonds per nm², for the two new faces together.", "Another cut of this face gives 2.92 J/m².", "The remaining notes are on the crystal's structure and ground state.", "Another structure of this formula, one from Alexandria in space group C2/m too but with its atoms arranged differently, lies 24 meV per atom below the crystal."]}, "run_times": {"this_property": ["The learned potential PET-OMat, first guess at the structure, which DFT may not use (7 atoms): 8 s on 4 vCPUs (Intel Xeon).", "The learned potential PET-OMat, screening and relaxations of candidate slabs, 3 runs (at most 112 atoms): from 28 s (1 face) to 3.0 min (16 faces) on 16 vCPUs, summing to 4.0 min.", "r²SCAN relaxation in a fixed cell, 4 runs (cell with vacuum): from 26 s (21 atoms, 84 k-points, 5 steps) to 3.0 min (42 atoms, 42 k-points, 5 steps) on 16 vCPUs, summing to 4.8 min.", "r²SCAN single point, 8 runs: from 28 s (21 atoms, 170 k-points, cell with vacuum) to 3.2 min (42 atoms, 90 k-points, cell with vacuum) on 16 vCPUs, summing to 8.6 min.", "Together these used 4.7 vCPU-hours.", "These runs were for 4 cuts of its faces together."]}}